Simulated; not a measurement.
{"material": "P6₃/mmc Ta₃AlC₂(0001) on Fm-3m LaH₂(111)", "family": "joints between two conductors", "design": {"substrate": "LaH2", "film": "Ta3AlC2", "fit": 1}, "method": "One abrupt interface between two stoichiometric slabs in vacuum, at 0 K, with the film strained to the substrate. Indices are on the axes of each space group's standard setting. Each crystal was relaxed beforehand in r²SCAN+rVV10 in VASP. The learned potential PET-MAD ranked its faces and endings, and with D3 chose the arrangement, and but for magnetic metals and some other magnets set the film's thinning and inner displacements and each slab's far face, which DFT holds as they are. r²SCAN+rVV10 in our DFT code (PAW, 480 eV, dipole correction) relaxed up to 6 Å on each side of the interface, and the same atoms of each slab alone, for up to three pairs of endings. The values are those of the pair with the highest work of separation less the cost of its two cuts, which is the potential's less what the bare slabs gain in DFT.", "check_against_measurements": {"summary": "The works were compared with published values for 30 pairs. The 6 pairs of solid elements, whose values rest on estimated surface energies, were 0.27 J/m² off (root mean square), but the 24 of a metal on a carbide, nitride or boride, mostly measured as liquid drops and then raised by 28% (the median by which the solid metals' calculated surface energies exceed their liquids' measured surface tensions), were 1.3 J/m² too high on average, and their differences hardly beat predicting none (1.15 against 1.26 J/m²). The work functions of 41 faces, nearly all of elements, were 0.31 eV off, and 0.11 eV too low on average. Works between other compounds, and the distance, are unchecked. About a fifth of the library was added after this comparison: most of its magnets, ordered alloys and semimetals, every crystal of over 24 atoms, and those with Pr, Nd or a noble gas.", "properties": {"work of separation": {"bar": "missed, with an error in a change of 1.18 J/m², against a bar of 0.45 and 1.44 for predicting no change", "least_change_taken_as_resolved": "1.45 J/m²"}, "contact potential": {"bar": "missed, with an error in a change of 0.41 eV, against a bar of 0.30 and 0.82 for predicting no change", "least_change_taken_as_resolved": "0.45 eV"}}}, "warnings": ["Nothing tests how far the two crystals would react in time, or whether this interface could be grown. Other faces, endings or oxygen contents can give very different values."], "caution": "Some of these results are doubtful; see the notes after them.", "substrate": {"formula": "LaH2", "space_group": "Fm-3m", "lattice_lengths_A": [5.651, 5.651, 5.651], "face": "(111)", "cells_in_the_ending": 1, "outer_planes_before_relaxing": "H, La at 0.8 Å, H at 1.6 Å", "on_the_relaxed_bare_face": "each element's outermost atom lies at a depth of 0.0 Å for H and 0.9 Å for La", "bare_work_function_eV": 2.58}, "film": {"formula": "Ta3AlC2", "space_group": "P6_3/mmc", "lattice_lengths_A": [3.081, 3.081, 19.154], "face": "(0001)", "cells_in_the_ending": 1, "outer_planes_before_relaxing": "Ta, C at 1.3 Å, Ta at 2.6 Å", "on_the_relaxed_bare_face": "each element's outermost atom lies at a depth of 0.0 Å for Ta, 1.2 Å for C and 7.5 Å for Al", "note": "The lattice lengths are the unstrained crystal's, and the bare levels the strained film's.", "bare_work_function_eV": 5.09}, "fit": "7 cells of Ta₃AlC₂(0001) on 4 of LaH₂(111), with [41-50] along [10-1], in 55.3 Å² and 132 atoms; the film is strained by −2.0% and −2.0% in the plane and +1.8% along its normal", "values": {"work_of_separation_J_per_m2": 2.58, "shortest_distance_across_A": 1.87, "contact_potential_eV": 2.52}, "standard_errors": {}, "definitions": {"work_of_separation_J_per_m2": "The energy to part the interface into two relaxed slabs, with the film still strained.", "shortest_distance_across_A": "The shortest distance between an atom of the substrate and one of the film.", "contact_potential_eV": "The film's work function less the substrate's, on the bare faces that join."}, "search": ["the learned potential PET-MAD, with D3's dispersion, relaxed 32 placings of 2 pairs of endings, and has a work of separation of 2.73 J/m² for this one", "LaH₂ ends, before relaxing and in one cell of its face, in H, La at 0.8 Å, H at 1.6 Å", "Ta₃AlC₂ ends, before relaxing and in one cell of its face, in Ta, C at 1.3 Å, Ta at 2.6 Å"], "other_endings": ["in the same DFT with Ta₃AlC₂ ending in Al, Ta at 2.2 Å, which ranks 0.79 J/m² behind: contact potential +1.59 eV and work of separation 1.75 J/m², with a bare work function of 4.17 eV for Ta₃AlC₂ and Al–La nearest across (its joined cell's furthest atom, of H, moved 1.65 Å; less sure, for a rearranged joined cell)"], "bonding": "shortest distance across 1.87 Å (Ta–H, the film's atom first); contacts within 1.17 times their covalent radii and 0.7 Å of both atoms' shortest: Ta–H 7.2 per nm² at 1.87–1.96 Å, Ta–La 7.2 per nm² at 2.94–3.99 Å", "structure": {"cell_A": [[7.991, 0.0, 0.0], [-3.996, 6.921, 0.0], [0.0, 0.0, 44.8]], "symbols": "H La H H La H H La H H La H H La H H La H H La H H La H H La H H La H H La H H La H H La H H La H H La H H La H Al Ta C Ta C Ta Al Ta C Ta C Ta Al Ta C Ta C Ta Al Ta C Ta C Ta Al Ta C Ta C Ta Al Ta C Ta C Ta Al Ta C Ta C Ta Al Ta C Ta C Ta Al Ta C Ta C Ta Al Ta C Ta C Ta Al Ta C Ta C Ta Al Ta C Ta C Ta Al Ta C Ta C Ta Al Ta C Ta C Ta", "substrate_atoms": 48, "positions_from_the_learned_potential_A": [[-0.0, 2.31, 7.04], [3.99, 6.92, 7.94], [1.99, 1.15, 8.66], [-0.0, 0.0, 10.28], [2.0, 1.15, 11.13], [0.0, 2.31, 11.95], [2.0, 1.15, 13.58], [-0.0, 2.3, 14.4], [0.0, 0.0, 15.24], [-0.04, 2.24, 16.84], [3.89, 6.86, 17.85], [2.32, 1.13, 18.66], [-2.0, 5.77, 7.04], [5.99, 3.46, 7.94], [-0.01, 4.61, 8.66], [-2.0, 3.46, 10.28], [0.0, 4.61, 11.13], [-2.0, 5.77, 11.95], [-0.0, 4.61, 13.58], [-2.0, 5.77, 14.39], [-2.0, 3.47, 15.15], [-2.03, 5.86, 16.83], [-2.02, 3.53, 17.68], [1.79, 5.78, 18.73], [3.99, 2.31, 7.04], [-0.0, 6.92, 7.94], [5.98, 1.15, 8.66], [4.0, 0.0, 10.28], [6.0, 1.15, 11.13], [4.0, 2.31, 11.95], [5.99, 1.15, 13.58], [4.0, 2.31, 14.38], [0.0, 6.92, 15.12], [3.99, 2.31, 16.78], [0.09, 6.91, 17.63], [5.94, 1.36, 18.62], [1.99, 5.77, 7.04], [2.0, 3.46, 7.94], [3.99, 4.61, 8.66], [2.0, 3.46, 10.28], [4.0, 4.61, 11.13], [2.0, 5.77, 11.95], [4.0, 4.61, 13.58], [2.01, 5.76, 14.37], [1.99, 3.45, 15.16], [2.05, 5.72, 16.71], [1.98, 3.41, 17.73], [3.89, 4.4, 18.65], [3.03, 5.57, 37.76], [3.59, 3.92, 35.54], [1.88, 4.25, 34.26], [3.02, 5.57, 32.93], [3.59, 3.92, 31.61], [1.88, 4.25, 30.3], [3.02, 5.57, 28.06], [1.87, 4.25, 25.81], [3.59, 3.92, 24.52], [3.0, 5.55, 23.2], [1.89, 4.23, 21.85], [3.65, 3.95, 20.54], [0.17, 4.58, 37.76], [0.74, 2.93, 35.54], [-0.98, 3.26, 34.26], [0.16, 4.58, 32.93], [0.74, 2.93, 31.61], [-0.98, 3.26, 30.3], [0.16, 4.58, 28.06], [-0.98, 3.26, 25.81], [0.74, 2.93, 24.51], [0.17, 4.59, 23.18], [-1.01, 3.26, 21.86], [0.69, 2.93, 20.65], [2.46, 2.6, 37.76], [3.02, 0.95, 35.54], [1.31, 1.28, 34.26], [2.45, 2.6, 32.93], [3.02, 0.95, 31.61], [1.31, 1.28, 30.3], [2.45, 2.6, 28.06], [1.3, 1.28, 25.81], [3.02, 0.96, 24.52], [2.48, 2.6, 23.16], [1.31, 1.3, 21.9], [2.94, 0.99, 20.51], [5.31, 3.59, 37.76], [5.87, 1.94, 35.54], [4.16, 2.27, 34.26], [5.3, 3.59, 32.93], [5.87, 1.94, 31.61], [4.16, 2.27, 30.3], [5.3, 3.59, 28.06], [4.16, 2.27, 25.81], [5.87, 1.94, 24.52], [5.29, 3.56, 23.17], [4.16, 2.26, 21.8], [5.88, 1.88, 20.52], [-0.4, 1.61, 37.76], [-3.83, 6.88, 35.54], [6.44, 0.29, 34.26], [-0.41, 1.61, 32.93], [-3.83, 6.89, 31.61], [6.44, 0.29, 30.3], [-0.41, 1.61, 28.06], [6.44, 0.29, 25.81], [-3.83, 6.88, 24.51], [-0.42, 1.63, 23.21], [6.42, 0.29, 21.88], [-3.82, 6.89, 20.79], [-2.11, 6.55, 37.76], [-1.55, 4.91, 35.54], [4.73, 5.24, 34.26], [-2.12, 6.56, 32.93], [-1.55, 4.91, 31.61], [4.73, 5.24, 30.3], [-2.12, 6.56, 28.06], [4.73, 5.24, 25.81], [-1.55, 4.9, 24.51], [-2.09, 6.55, 23.21], [4.74, 5.22, 21.9], [-1.52, 4.94, 20.62], [4.74, 0.62, 37.76], [1.31, 5.89, 35.54], [-0.41, 6.22, 34.26], [4.73, 0.62, 32.93], [1.31, 5.9, 31.61], [-0.41, 6.23, 30.3], [4.73, 0.62, 28.06], [-0.41, 6.23, 25.81], [1.3, 5.9, 24.52], [4.72, 0.63, 23.14], [-0.4, 6.25, 21.84], [1.33, 5.85, 20.55]], "relaxed_positions_A": [[-0.0, 2.31, 7.04], [3.99, 6.92, 7.94], [1.99, 1.15, 8.66], [-0.0, 0.0, 10.28], [2.0, 1.15, 11.13], [0.0, 2.31, 11.95], [2.0, 1.15, 13.58], [-0.02, 2.3, 14.44], [-0.01, -0.0, 15.28], [-0.1, 2.25, 16.9], [3.85, 6.87, 17.82], [2.48, 1.18, 18.69], [-2.0, 5.77, 7.04], [5.99, 3.46, 7.94], [-0.01, 4.61, 8.66], [-2.0, 3.46, 10.28], [0.0, 4.61, 11.13], [-2.0, 5.77, 11.95], [0.0, 4.61, 13.58], [-2.0, 5.78, 14.42], [-2.03, 3.48, 15.18], [-2.02, 5.9, 16.88], [-2.1, 3.56, 17.65], [1.68, 5.73, 18.73], [3.99, 2.31, 7.04], [-0.0, 6.92, 7.94], [5.98, 1.15, 8.66], [4.0, 0.0, 10.28], [6.0, 1.15, 11.13], [4.0, 2.31, 11.95], [5.99, 1.15, 13.58], [4.0, 2.32, 14.37], [-0.0, 6.93, 15.13], [3.96, 2.34, 16.8], [0.12, 6.96, 17.59], [5.96, 1.45, 18.62], [1.99, 5.77, 7.04], [2.0, 3.46, 7.94], [3.99, 4.61, 8.66], [2.0, 3.46, 10.28], [4.0, 4.61, 11.13], [2.0, 5.77, 11.95], [4.0, 4.61, 13.58], [2.01, 5.75, 14.39], [1.98, 3.44, 15.19], [2.05, 5.68, 16.72], [1.92, 3.4, 17.71], [3.84, 4.32, 18.65], [3.09, 5.55, 37.77], [3.65, 3.9, 35.55], [1.94, 4.23, 34.27], [3.08, 5.55, 32.95], [3.65, 3.9, 31.62], [1.94, 4.23, 30.32], [3.08, 5.55, 28.07], [1.93, 4.23, 25.83], [3.64, 3.9, 24.53], [3.07, 5.55, 23.2], [1.95, 4.23, 21.88], [3.68, 3.94, 20.56], [0.23, 4.56, 37.77], [0.79, 2.91, 35.55], [-0.92, 3.24, 34.27], [0.22, 4.56, 32.95], [0.79, 2.91, 31.62], [-0.92, 3.24, 30.32], [0.22, 4.56, 28.07], [-0.92, 3.24, 25.83], [0.79, 2.92, 24.53], [0.22, 4.57, 23.2], [-0.94, 3.24, 21.88], [0.75, 2.92, 20.66], [2.52, 2.58, 37.77], [3.08, 0.93, 35.55], [1.36, 1.27, 34.27], [2.51, 2.58, 32.95], [3.08, 0.94, 31.62], [1.36, 1.27, 30.32], [2.51, 2.58, 28.07], [1.36, 1.27, 25.83], [3.07, 0.94, 24.53], [2.51, 2.59, 23.18], [1.37, 1.29, 21.91], [3.01, 0.97, 20.55], [5.37, 3.57, 37.77], [5.93, 1.92, 35.55], [4.22, 2.25, 34.27], [5.36, 3.57, 32.95], [5.93, 1.93, 31.62], [4.22, 2.26, 30.32], [5.36, 3.57, 28.07], [4.21, 2.26, 25.83], [5.92, 1.92, 24.53], [5.36, 3.57, 23.18], [4.22, 2.26, 21.82], [5.94, 1.87, 20.54], [-0.34, 1.59, 37.77], [-3.77, 6.87, 35.55], [6.5, 0.28, 34.27], [-0.35, 1.6, 32.95], [-3.77, 6.87, 31.62], [6.5, 0.28, 30.32], [-0.35, 1.6, 28.07], [6.5, 0.28, 25.83], [-3.78, 6.87, 24.53], [-0.36, 1.6, 23.22], [6.49, 0.27, 21.89], [-3.76, 6.87, 20.73], [-2.05, 6.54, 37.77], [-1.49, 4.89, 35.55], [4.79, 5.22, 34.27], [-2.06, 6.54, 32.95], [-1.49, 4.89, 31.62], [4.79, 5.22, 30.32], [-2.06, 6.54, 28.07], [4.79, 5.22, 25.83], [-1.49, 4.89, 24.53], [-2.06, 6.54, 23.21], [4.8, 5.21, 21.89], [-1.46, 4.91, 20.62], [4.8, 0.61, 37.77], [1.36, 5.88, 35.55], [-0.35, 6.21, 34.27], [4.79, 0.61, 32.95], [1.36, 5.88, 31.62], [-0.35, 6.21, 30.32], [4.79, 0.61, 28.07], [-0.35, 6.21, 25.83], [1.35, 5.88, 24.53], [4.78, 0.61, 23.16], [-0.35, 6.23, 21.86], [1.38, 5.85, 20.58]], "largest_force_eV_per_A": 0.037}, "notes_on_the_results": {"warnings": ["The joined cell has rearranged, moving an atom of H in LaH₂ by 2.0 Å, and another search could end elsewhere."]}, "run_times": ["structure search with the learned potential PET-MAD and D3 (132 atoms): 262 s on 16 vCPUs (AMD EPYC).", "r²SCAN+rVV10 relaxation of a slab in our DFT code, 5 runs (48 to 132 atoms): 27 to 1,618 s each on 16 vCPUs (AMD EPYC, Intel Xeon).", "r²SCAN+rVV10 single point of a slab in our DFT code, 5 runs (48 to 132 atoms): 21 to 315 s each on 16 vCPUs (AMD EPYC, Intel Xeon)."]}